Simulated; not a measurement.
{"formula": "BaAlSi5O2N7", "space_group": "P1", "property": "infrared spectrum", "method": {"name": "r²SCAN, from the harmonic vibrations at Γ and the Born charges", "program": "dft", "known_error": "In our tests of r²SCAN on 200 measured infrared and Raman lines of 41 crystals, half of the frequencies were within 1.6% and nine in ten within 7%, soft ones worst, but no intensity was compared with a measurement."}, "notes": ["By symmetry, the optical modes are 45A, seen in both Raman and infrared spectra.", "Only a few kinds of bond are examined in naming a mode's motion, so it may also stretch others.", "The lines are at their harmonic, transverse frequencies. Stability away from Γ wasn't calculated. Intensities are areas, averaged over directions and for a mole of the formula as it's written. A relative one has the largest as 100. Only the main shares of the kinetic energy are given.", "The remaining notes are on the crystal's structure and ground state.", "The gap in r²SCAN is typically 20 to 30% too narrow, by our tests."], "caution": "Some of these results are doubtful; see the notes after them.", "structure": {"cell": {"a": 4.897, "b": 6.78, "c": 6.821, "alpha": 74.51, "beta": 69.67, "gamma": 69.05}, "sites": [["Ba", "1a", 0, 0, 0], ["Al", "1a", 0.6222, 0.5063, 0.1564], ["Si", "1a", 0.1222, 0.3089, 0.3432], ["Si", "1a", 0.2879, 0.8325, 0.4861], ["Si", "1a", 0.3041, 0.4394, 0.8636], ["Si", "1a", 0.6166, 0.1175, 0.5443], ["Si", "1a", 0.792, 0.632, 0.6676], ["O", "1a", 0.4166, 0.7503, 0.2563], ["O", "1a", 0.8739, 0.4753, 0.4996], ["N", "1a", 0.0155, 0.0753, 0.4591], ["N", "1a", 0.0393, 0.4202, 0.1075], ["N", "1a", 0.115, 0.6594, 0.6928], ["N", "1a", 0.4388, 0.1998, 0.7807], ["N", "1a", 0.4883, 0.2759, 0.3293], ["N", "1a", 0.5721, 0.5298, 0.8965], ["N", "1a", 0.5716, 0.8688, 0.5577]], "relaxed_in": "r²SCAN", "starting_structure": "a calculated one from the Materials Project"}, "values": {"infrared_active_lines": 45, "strongest_line_cm-1": 876, "its_intensity_km_per_mol": 1985, "total_intensity_km_per_mol": 17828, "highest_polar_longitudinal_frequency_cm-1": 1186, "lines": [{"frequency_cm-1": 58, "symmetry": "A", "relative_intensity": 5, "raman_active": true, "kinetic_energy": "Ba 67%"}, {"frequency_cm-1": 72, "symmetry": "A", "relative_intensity": 6, "raman_active": true, "kinetic_energy": "Ba 68%"}, {"frequency_cm-1": 83, "symmetry": "A", "relative_intensity": 4, "raman_active": true, "kinetic_energy": "Ba 66%"}, {"frequency_cm-1": 177, "symmetry": "A", "relative_intensity": 0, "raman_active": true, "kinetic_energy": "N 45%, O 41%"}, {"frequency_cm-1": 221, "symmetry": "A", "relative_intensity": 0, "raman_active": true, "kinetic_energy": "O 56%, N 38%"}, {"frequency_cm-1": 240, "symmetry": "A", "relative_intensity": 2, "raman_active": true, "kinetic_energy": "O 65%, N 28%"}, {"frequency_cm-1": 259, "symmetry": "A", "relative_intensity": 0, "raman_active": true, "kinetic_energy": "N 82%"}, {"frequency_cm-1": 275, "symmetry": "A", "relative_intensity": 0, "raman_active": true, "kinetic_energy": "N 69%, O 16%"}, {"frequency_cm-1": 320, "symmetry": "A", "relative_intensity": 3, "raman_active": true, "kinetic_energy": "Al 31%, Si 29%, O 20%"}, {"frequency_cm-1": 320, "symmetry": "A", "relative_intensity": 0, "raman_active": true, "kinetic_energy": "Si 45%, Al 30%, N 18%"}, {"frequency_cm-1": 331, "symmetry": "A", "relative_intensity": 3, "raman_active": true, "kinetic_energy": "O 44%, Si 41%, N 15%"}, {"frequency_cm-1": 334, "symmetry": "A", "relative_intensity": 2, "raman_active": true, "kinetic_energy": "Si 54%, N 27%, O 18%"}, {"frequency_cm-1": 342, "symmetry": "A", "relative_intensity": 7, "raman_active": true, "kinetic_energy": "Si 46%, N 32%, Al 17%"}, {"frequency_cm-1": 358, "symmetry": "A", "relative_intensity": 10, "raman_active": true, "kinetic_energy": "Si 41%, N 29%, Al 17%"}, {"frequency_cm-1": 382, "symmetry": "A", "relative_intensity": 0, "raman_active": true, "kinetic_energy": "N 69%, Si 22%"}, {"frequency_cm-1": 393, "symmetry": "A", "relative_intensity": 8, "raman_active": true, "kinetic_energy": "Si 48%, N 35%"}, {"frequency_cm-1": 411, "symmetry": "A", "relative_intensity": 16, "raman_active": true, "kinetic_energy": "N 49%, O 28%, Si 19%"}, {"frequency_cm-1": 435, "symmetry": "A", "relative_intensity": 13, "raman_active": true, "kinetic_energy": "N 75%"}, {"frequency_cm-1": 447, "symmetry": "A", "relative_intensity": 29, "raman_active": true, "kinetic_energy": "N 45%, Si 38%, Al 16%"}, {"frequency_cm-1": 474, "symmetry": "A", "relative_intensity": 15, "raman_active": true, "kinetic_energy": "N 44%, Si 43%"}, {"frequency_cm-1": 483, "symmetry": "A", "relative_intensity": 4, "raman_active": true, "kinetic_energy": "Si 53%, N 24%, Al 19%"}, {"frequency_cm-1": 500, "symmetry": "A", "relative_intensity": 6, "raman_active": true, "kinetic_energy": "Si 46%, N 42%"}, {"frequency_cm-1": 520, "symmetry": "A", "relative_intensity": 0, "raman_active": true, "kinetic_energy": "Si 68%, N 24%"}, {"frequency_cm-1": 574, "symmetry": "A", "relative_intensity": 28, "raman_active": true, "kinetic_energy": "Si 44%, N 30%, Al 21%"}, {"frequency_cm-1": 605, "symmetry": "A", "relative_intensity": 7, "raman_active": true, "kinetic_energy": "Si 37%, N 31%, Al 16%"}, {"frequency_cm-1": 626, "symmetry": "A", "relative_intensity": 6, "raman_active": true, "kinetic_energy": "Si 63%, Al 18%"}, {"frequency_cm-1": 640, "symmetry": "A", "relative_intensity": 0, "raman_active": true, "kinetic_energy": "Si 69%, Al 16%"}, {"frequency_cm-1": 675, "symmetry": "A", "relative_intensity": 2, "raman_active": true, "kinetic_energy": "Si 87%"}, {"frequency_cm-1": 682, "symmetry": "A", "relative_intensity": 6, "raman_active": true, "kinetic_energy": "Si 59%, N 37%"}, {"frequency_cm-1": 721, "symmetry": "A", "relative_intensity": 5, "raman_active": true, "kinetic_energy": "Si 66%, N 19%"}, {"frequency_cm-1": 821, "symmetry": "A", "relative_intensity": 75, "raman_active": true, "kinetic_energy": "N 74%, Si 23%", "motion": "stretches Si–N"}, {"frequency_cm-1": 837, "symmetry": "A", "relative_intensity": 91, "raman_active": true, "kinetic_energy": "N 80%, Si 16%", "motion": "stretches Si–N"}, {"frequency_cm-1": 847, "symmetry": "A", "relative_intensity": 37, "raman_active": true, "kinetic_energy": "N 74%, Si 23%", "motion": "stretches Si–N"}, {"frequency_cm-1": 858, "symmetry": "A", "relative_intensity": 68, "raman_active": true, "kinetic_energy": "N 69%, Si 27%", "motion": "stretches Si–N"}, {"frequency_cm-1": 876, "symmetry": "A", "relative_intensity": 100, "raman_active": true, "kinetic_energy": "N 71%, Si 24%", "motion": "stretches Si–N"}, {"frequency_cm-1": 910, "symmetry": "A", "relative_intensity": 21, "raman_active": true, "kinetic_energy": "N 61%, O 21%", "motion": "stretches Si–N"}, {"frequency_cm-1": 921, "symmetry": "A", "relative_intensity": 37, "raman_active": true, "kinetic_energy": "N 82%", "motion": "stretches Si–N"}, {"frequency_cm-1": 931, "symmetry": "A", "relative_intensity": 65, "raman_active": true, "kinetic_energy": "N 51%, O 25%, Si 23%", "motion": "stretches Si–N"}, {"frequency_cm-1": 937, "symmetry": "A", "relative_intensity": 38, "raman_active": true, "kinetic_energy": "N 76%, Si 16%", "motion": "stretches Si–N"}, {"frequency_cm-1": 974, "symmetry": "A", "relative_intensity": 79, "raman_active": true, "kinetic_energy": "N 73%, Si 20%", "motion": "stretches Si–N"}, {"frequency_cm-1": 979, "symmetry": "A", "relative_intensity": 20, "raman_active": true, "kinetic_energy": "N 85%", "motion": "stretches Si–N"}, {"frequency_cm-1": 994, "symmetry": "A", "relative_intensity": 15, "raman_active": true, "kinetic_energy": "N 64%, Si 18%, O 17%", "motion": "stretches Si–N"}, {"frequency_cm-1": 1012, "symmetry": "A", "relative_intensity": 25, "raman_active": true, "kinetic_energy": "N 79%, Si 18%", "motion": "stretches Si–N"}, {"frequency_cm-1": 1099, "symmetry": "A", "relative_intensity": 11, "raman_active": true, "kinetic_energy": "N 71%, Si 18%", "motion": "stretches Si–N"}, {"frequency_cm-1": 1135, "symmetry": "A", "relative_intensity": 28, "raman_active": true, "kinetic_energy": "O 55%, N 29%, Si 16%", "motion": "stretches Si–O"}]}, "ground_state": {"method": "r²SCAN", "program": "dft", "energy_above_hull_meV_per_atom": 0, "magnetic_order": "none"}, "notes_on_the_results": {"notes": ["The second strongest line, at 837 cm⁻¹, is 91% as strong as the strongest, so a small error could make them change places.", "The Born charges, as means over directions and each element's atoms, are 2.76 for Ba, 2.73 for Al, 3.22 for Si, −2.13 for O and −2.48 for N. A line's dipole needn't follow from the mean Born charges, since their principal values run from −3.50 to −1.36 for O and from −3.41 to −1.57 for N."]}, "run_times": {"this_property": ["r²SCAN DFPT Γ-point phonons, permittivity and Born charges with their ground state (16 atoms, 60 k-points, further k-points of its own for the field's response): 38 s on 16 vCPUs (AMD EPYC)."]}}